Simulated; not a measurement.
{"formula": "AlCr3VTe8", "space_group": "R3m", "property": "orbital make-up of the electronic states", "method": {"name": "r²SCAN+rVV10, with Löwdin's projections of the states", "program": "our DFT code", "known_error": "In our tests on 61 crystals, our DFT code and VASP agreed within 0.05 eV on a centre and 1 point on a share nine times in ten, but another choice of orbitals often changes a share by 10 to 60% of itself, and typically moves a centre by 0.1 eV, or by 0.3 for an early metal's d and 0.7 for a metal's p."}, "notes": ["Our DFT code projects the states on free atoms' orbitals, made orthogonal by Löwdin's method, and our own script averages over energy, so counts and shares are approximate.", "A shell's centre is the mean energy of the middle 80% of its filled states, over all its element's atoms, and its marks are the means around their 10% and 90% points. Its count includes its share of the bonds, so a formally empty shell has one too.", "Energies are from the Fermi level, and states are counted down to −17 eV. A shell may have gaps between its marks, so its centre is a mean and needn't be a level. Weight in a distant band can pull a mark far out, and the centre too.", "Densities of states are of both spins, and are converged to about 5%, except beside narrow peaks and in dips. Those at the Fermi level are averaged over about 0.1 eV, so beside a steep edge they take in its tail.", "The rest of the states lies in shells that aren't named, such as most elements' outer s, or in no orbital, as between the atoms. Most metals' empty p shells aren't projected on, so their neighbours' counts and shares take in part of that weight.", "These states are calculated without spin–orbit coupling, which would split Te 5p.", "The remaining notes are on the crystal's structure and ground state.", "r²SCAN+rVV10 can give a metal moments that are too large, or that the real one lacks, and can choose the wrong order."], "caution": "The crystal's structure or ground state is in some doubt; see the notes after the results.", "structure": {"cell": {"a": 7.94, "c": 19.205}, "sites": [["Al", "3a", 0, 0, 0], ["Cr", "9b", 0.1572, 0.8428, 0.4584], ["V", "3a", 0, 0, 0.6057], ["Te", "3a", 0, 0, 0.3751], ["Te", "3a", 0, 0, 0.864], ["Te", "9b", 0.1514, 0.8486, 0.7074], ["Te", "9b", 0.165, 0.835, 0.2031]], "relaxed_in": "r²SCAN+rVV10", "starting_structure": "a calculated one, made by putting other elements into a structure from the Materials Project or the Crystallography Open Database and relaxing it with the learned potential PET-OMat"}, "values": {"filled_shells": {"Al 3p": {"electrons_per_atom": 1.8, "centre_eV": null, "lower_mark_eV": null, "upper_mark_eV": -1.7}, "Cr 3d": {"electrons_per_atom": 4.9, "centre_eV": -2.33, "lower_mark_eV": -4.3, "upper_mark_eV": -1.3}, "V 3d": {"electrons_per_atom": 3.8, "centre_eV": -1.65, "lower_mark_eV": -3.9, "upper_mark_eV": -0.3}, "Te 5s": {"electrons_per_atom": 1.8, "centre_eV": -11.35, "lower_mark_eV": -12.3, "upper_mark_eV": -8.4}, "Te 5p": {"electrons_per_atom": 4.4, "centre_eV": -2.93, "lower_mark_eV": -5.0, "upper_mark_eV": -1.2}}, "states_at_the_fermi_level_per_eV_per_atom": 0.18, "mean_states_per_eV_per_atom_in_ranges_from_the_fermi_level": {"−1.5 to 0 eV": 0.52, "−0.3 to 0 eV": 0.28, "0 to 0.3 eV": 0.45, "0 to 1.5 eV": 0.37}, "shares_at_the_fermi_level_percent": {"Te 5p": 45, "V 3d": 34, "Cr 3d": 15, "Te 5s": 1, "Al 3p": 1, "the rest": 4}, "states_at_the_fermi_level_per_eV_per_atom_of_its_element": {"Al 3p": 0.014, "Cr 3d": 0.11, "V 3d": 0.79, "Te 5s": 0.004, "Te 5p": 0.13}}, "ground_state": {"method": "r²SCAN+rVV10", "program": "our DFT code", "energy_above_hull_meV_per_atom": 30, "magnetic_order": "ferromagnetic"}, "notes_on_the_results": {"notes": ["Part of Al 3p lies far down, among the s bands, which pull its lower mark down to −11.9 eV, and can pull its centre too, which comes out at −5.69 eV, so neither is given as a value.", "Within 1.5 eV of the Fermi level the density of states, per eV and atom and averaged over about 0.1 eV, is highest (1.31) at the lower end of that range. Within 1.5 eV of the Fermi level it is lowest (0.11) at −0.40 eV.", "The remaining notes are on the crystal's structure and ground state.", "The V ions lie on a symmetry axis and, by a rough count from the net moment, may have their d level partly filled, and no run started from a Jahn–Teller distortion that alternates from ion to ion. So r²SCAN+rVV10 could have missed a gap that needs such a distortion, or an order of the orbitals or charges.", "Spin–orbit coupling takes the ground state's density of states at the Fermi level from 0.18 to 0.23 per eV per atom."]}, "run_times": {"this_property": ["Our DFT code, r²SCAN+rVV10 single point with density of states (13 atoms, 6×6×6 k-mesh, 10×10×10 k-mesh for the density of states, spin-polarised): 2.3 min on 16 vCPUs (AMD EPYC)."]}}